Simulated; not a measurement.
{"formula": "Y2Mo3O12", "space_group": "P-42_1m", "property": "relaxed structure and formation energy", "method": {"name": "r²SCAN", "program": "dft", "known_error": "On oxides and halides in our tests, it missed measured formation enthalpies by 0.07 eV per atom and volumes by 1% on average. Its competing phases and elements may have used any of our builds. Put on one zero, their energies agreed within 0.13 meV per atom in nine of ten, but about one magnetic run in fifty ended in another state."}, "notes": ["A learned potential took the relaxation's first steps, and DFT finished it. No distortion of lower symmetry was looked for, except any that an order of spins or orbitals brings, so the crystal may be unstable against one.", "The hull is built from a list of measured and predicted phases of these elements, in the same method. Most of those were relaxed by a learned potential and then loosely by DFT, which in a few left the potential's cell as it was.", "In our tests the cohesive energies of 22 transition metals missed by 0.4 eV per atom on average, and a compound carries its elements' errors in proportion.", "A label such as Mo1 counts that element's sites, in the structure's order.", "The formation energy is relative to hcp Y (ferromagnetic in r²SCAN, unlike the real metal; the moments lower that metal by about 40 meV per Y atom), bcc Mo and O₂ molecules.", "A real form can lie above another if it is made at high pressure or temperature. DFT can also misrank two forms, as r²SCAN puts rutile above anatase, and hcp Co above bcc.", "In a wide-gap oxide of Ti, V, Nb, Ta, Mo or W, the gap in r²SCAN is typically 0 to 15% below the measured edge of absorption, by our tests."], "values": {"formation_energy_eV_per_atom": -2.722, "energy_above_hull_meV_per_atom": 8, "cohesive_energy_eV_per_atom": 6.21, "band_gap_eV": 3.98, "gap_is_direct": false, "least_direct_gap_eV": 4.0, "density_g_per_cm3": 3.81, "volume_Å3_per_atom": 16.86, "magnetic_order": "none", "dimensions_of_bonding": 3, "is_polar": false, "nearest_neighbours_Å": {"Mo–O": 1.75, "Y–O": 2.24}, "neighbours": {"Y": "7 O at 2.24 to 2.40 Å", "Mo1 and Mo2": "4 O at 1.75 to 1.80 Å [MoO₄ tetrahedron]", "O1, O3 and O4": "1 Mo at 1.75 to 1.76 Å and 1 Y at 2.24 to 2.32 Å", "O2": "1 Mo at 1.80 Å and 2 Y at 2.40 Å"}, "shortest_distances_of_other_pairs_Å": {"Y–Mo": 3.75, "Y–Y": 3.89}, "lowest_mixture_of_other_formulas": [{"formula": "Y2Mo4O15", "space_group": "P2_1/c", "share_of_atoms": 0.824, "formation_energy_eV_per_atom": -2.607, "structure_is_from": "the Materials Project"}, {"formula": "Y2MoO6", "space_group": "C2/c", "share_of_atoms": 0.176, "formation_energy_eV_per_atom": -3.21, "structure_is_from": "the Materials Project"}], "energy_above_that_mixture_meV_per_atom": -8}, "measured": ["Measured: density 4.79 g/cm³ (tetragonal).", "Measured on Y2Mo3O12 (phase not stated): optical gap 4.1 eV (undoped, sol-gel sample, absorbs water, optical absorption).", "Measured: volume 16.54 Å³/atom (293 K, diffraction)."], "structure": {"cell": {"a": 7.366, "c": 10.569}, "sites": [["Y", "4e", 0.1865, 0.6865, 0.2615], ["Mo", "2a", 0, 0, 0], ["Mo", "4e", 0.2069, 0.7069, 0.6444], ["O", "4e", 0.1946, 0.6946, 0.4789], ["O", "4e", 0.3734, 0.8734, 0.6904], ["O", "8f", 0.0045, 0.225, 0.704], ["O", "8f", 0.0407, 0.8095, 0.0967]], "relaxed_in": "r²SCAN", "before_relaxation": {"source": "a calculated one from the Materials Project", "space_group": "P-42_1m", "cell": {"a": 7.46, "c": 10.754}, "sites": [["Y", "4e", 0.1866, 0.6866, 0.2618], ["Mo", "2a", 0, 0, 0], ["Mo", "4e", 0.206, 0.706, 0.6429], ["O", "4e", 0.1939, 0.6939, 0.4779], ["O", "4e", 0.373, 0.873, 0.6914], ["O", "8f", 0.0072, 0.226, 0.7012], ["O", "8f", 0.0438, 0.81, 0.0973]]}}, "notes_on_the_results": {"notes": ["Through its 7 O, Y shares an edge with 1 Y, and corners with 7 Mo. Through its 4 O, Mo1 shares corners with 4 Y. Through its 4 O, Mo2 shares corners with 5 Y.", "The crystal lies 8 meV per atom above another structure of this formula, one built by analogy with a form of Sm₂Mo₃O₁₂, in space group C2/c. That structure has a formation energy of −2.729 eV per atom and 13.4 Å³ per atom, and is listed with 34 atoms in its primitive cell. On its own mesh of k-points, that structure's gap is 3.6 eV in r²SCAN.", "The relaxed crystal is itself among the listed phases, one from the Materials Project, and the Materials Project or the COD lists a sample in its space group.", "No moments survive from a start with parallel spins.", "The band gap is indirect, from a point near k = (0.25, 0.25, 0.5) to Γ. The least direct gap lies at Γ. Here k is in the reciprocal axes of the conventional cell."]}, "run_times": {"relaxation_and_ground_state": ["The learned potential PET-MAD, first guess at the structure, which DFT may not use (34 atoms): 17 s on 4 vCPUs (AMD EPYC).", "r²SCAN single point, 2 runs (34 atoms): 44 s (64 k-points) and 48 s (3×3×3 k-mesh, spin-polarised) on 4 vCPUs (AMD EPYC).", "r²SCAN relaxation (34 atoms, 3×3×3 k-mesh, 6 steps): 20 s on 16 vCPUs (AMD EPYC).", "r²SCAN single point with band energies, 2 runs (34 atoms, 3×3×3 k-mesh): 18 s (bands at 17 k-points) and 29 s (bands at 30 k-points) on 16 vCPUs (AMD EPYC).", "Together these used 25 vCPU-minutes."]}}